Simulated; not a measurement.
{"material": "amorphous Ge₅₀As₁₄Te₂₆Se₁₀", "nominal_atomic_percent": {"As": 14.0, "Ge": 50.0, "Se": 10.0, "Te": 26.0}, "how_its_cells_were_made": "A learned potential (a NEP) cooled 6 melts of about 100 atoms (starting temperature 1200 K) at 0.7 K/ps, under 0.3 GPa, and another, PET-MAD, annealed them. VASP, in r²SCAN+rVV10 without spin, then relaxed each glass's atoms and volume at 0 K. The melts were cooled under a load, which was chosen to bring six trial glasses near their measured densities. So fast a quench leaves more disorder than a real glass has, and the composition may really crystallise or unmix.", "cell": "Number 2 of 6. One cell's values scatter about the glass's.", "atoms_in_the_cell": {"As": 14, "Ge": 50, "Se": 10, "Te": 26}, "structure": {"method": "A learned potential's quench, last relaxed in r²SCAN+rVV10 by our DFT code.", "cubic_cell_side_angstrom": 13.994, "positions_angstrom": {"As": [[2.92, 0.38, 9.52], [10.02, 4.09, 8.28], [9.6, 11.33, 10.38], [12.33, 13.75, 3.18], [12.61, 1.5, 13.42], [0.94, 11.05, 9.38], [0.21, 11.15, 0.92], [13.41, 11.88, 11.13], [11.44, 1.18, 10.32], [2.59, 10.98, 11.27], [13.79, 1.76, 9.65], [7.02, 10.87, 7.52], [0.27, 7.97, 10.23], [6.26, 12.72, 11.08]], "Ge": [[10.4, 6.69, 5.36], [0.46, 13.2, 5.54], [13.9, 2.79, 3.55], [3.26, 8.41, 6.97], [9.49, 8.86, 2.41], [5.05, 1.99, 13.65], [13.8, 5.65, 11.09], [3.2, 2.89, 1.73], [11.25, 0.62, 6.07], [1.53, 13.47, 1.13], [9.07, 3.24, 12.76], [7.82, 12.47, 9.19], [13.67, 1.1, 1.62], [1.65, 4.35, 12.25], [6.5, 2.07, 9.24], [0.53, 2.1, 12.0], [12.03, 5.77, 12.86], [4.19, 12.28, 9.93], [12.05, 11.68, 2.02], [8.34, 11.86, 12.61], [4.44, 1.47, 7.97], [2.09, 5.96, 2.28], [3.68, 12.4, 2.34], [8.89, 4.85, 6.2], [4.66, 13.83, 6.08], [6.51, 12.24, 5.55], [10.16, 1.18, 3.51], [10.39, 1.71, 8.15], [7.86, 5.13, 11.74], [0.27, 9.05, 13.31], [8.17, 2.99, 4.65], [4.82, 4.57, 6.17], [10.85, 3.33, 2.17], [12.75, 4.14, 9.37], [7.89, 10.87, 2.6], [4.67, 10.41, 8.33], [7.26, 12.67, 0.92], [7.83, 4.18, 9.41], [4.53, 8.95, 1.23], [6.87, 9.83, 12.86], [1.59, 13.03, 7.93], [13.29, 7.53, 7.98], [13.76, 8.18, 3.93], [9.48, 10.11, 6.23], [7.55, 2.67, 0.61], [11.51, 12.79, 9.86], [11.32, 3.55, 13.73], [5.41, 5.95, 13.04], [3.63, 8.71, 10.86], [6.38, 1.1, 11.55]], "Se": [[8.8, 1.05, 11.72], [8.09, 0.66, 7.99], [4.9, 10.94, 13.74], [5.5, 0.08, 1.79], [1.25, 4.13, 0.64], [2.05, 3.9, 3.88], [12.37, 4.62, 3.53], [3.15, 3.39, 7.44], [3.39, 11.78, 6.65], [5.79, 2.82, 4.85]], "Te": [[13.72, 1.79, 6.11], [2.87, 0.29, 4.22], [11.65, 10.01, 4.06], [11.84, 12.28, 7.3], [12.25, 9.46, 11.43], [5.52, 10.45, 3.88], [2.92, 6.83, 9.11], [6.24, 8.48, 10.7], [7.12, 8.03, 0.74], [6.74, 5.85, 7.55], [10.45, 10.88, 0.12], [2.29, 0.23, 12.77], [1.5, 10.08, 2.91], [0.57, 9.21, 6.41], [3.09, 7.56, 13.24], [4.75, 5.18, 1.69], [10.68, 7.84, 7.84], [4.21, 3.94, 11.56], [9.87, 6.88, 11.76], [13.81, 5.15, 7.11], [8.89, 12.51, 4.53], [9.17, 0.56, 1.08], [8.46, 4.54, 2.36], [8.17, 8.12, 4.8], [12.86, 7.32, 0.82], [3.84, 6.68, 4.96]]}}, "density": {"method": "The volume that VASP's r²SCAN+rVV10 gave after the learned potential's quench.", "known_error": "It was about 4% under the measured density in 32 chalcogenide glasses and films.", "g_per_cm3": 5.32}, "thermal_conductivity": {"method": "Calculated by the harmonic theory of Allen and Feldman, in r²SCAN+rVV10 without spin, by our plane-wave PAW DFT code. That relaxed the cell's atoms again at its volume, to 0.003 eV/Å, and found its force constants by perturbation theory, at 300 eV and Γ. They were interpolated to 4×4×4 wavevectors. The long-ranged forces of the Born charges are left out in this cell, where the filled and empty levels at that k-point, which may be a defect's, lie within 0.5 eV, and the levels there are smeared by 0.05 eV. A mode's diffusivity sums its couplings to the others by the heat flux, and we gave that sum's delta function a Gaussian's standard deviation of 0.4 meV, which is four spacings of the lower half of the modes. The modes have Bose–Einstein statistics, and the structure is frozen at every temperature. Anharmonicity, the long free paths of sound waves, any electrons' heat and a film's interfaces are left out.", "known_error": "It usually reads low, and it failed its check on changes. For about 35 chalcogenide glasses and films at room temperature, it gave a median of about 0.75 of the measured value, and 0.6 to 1.15 for eight in ten. Most bulk selenides read about 0.7, as did Ge₂Sb₂Te₅, the best-measured film, while one laboratory's films and two Te-rich glasses mostly read high. It followed the changes among bulk Ge–Ga–Se glasses, but among like tellurides it did worse than assuming none. Other temperatures are unchecked, and many such glasses soften or crystallise below 600 K.", "at_300_k_w_per_m_k": 0.189, "along_x_y_and_z_at_300_k_w_per_m_k": [0.204, 0.166, 0.197], "by_temperature_w_per_m_k": {"100 K": 0.171, "150 K": 0.181, "200 K": 0.186, "250 K": 0.188, "300 K": 0.189, "400 K": 0.19, "500 K": 0.191, "600 K": 0.191}}, "run_times": ["r²SCAN+rVV10 relaxation, perturbation theory and Allen–Feldman sums in our DFT code (100 atoms): 907 s on 16 vCPUs (AMD EPYC)."]}